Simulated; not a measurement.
{"formula": "CrCoRu", "space_group": "P2_1/m", "property": "relaxed structure and formation energy", "method": {"name": "r²SCAN", "program": "dft", "known_error": "On magnetic metals in our tests, it missed measured formation enthalpies by 0.08 eV per atom and volumes by 2% on average. Its competing phases and elements may have used any of our builds. Put on one zero, their energies agreed within 0.13 meV per atom in nine of ten, but about one magnetic run in fifty ended in another state."}, "notes": ["A learned potential took the relaxation's first steps, and DFT finished it. No distortion of lower symmetry was looked for, except any that an order of spins or orbitals brings, so the crystal may be unstable against one.", "The hull is built from a list of measured and predicted phases of these elements, in the same method. Most of those were relaxed by a learned potential and then loosely by DFT, which in a few left the potential's cell as it was.", "In our tests the cohesive energies of 22 transition metals missed by 0.4 eV per atom on average, and a compound carries its elements' errors in proportion.", "The states at the Fermi level are averaged over about 0.1 eV.", "Our list of phases has no other structure of this formula, so none was compared.", "r²SCAN puts the magnetic metals Cr, Fe and Co too low in energy beside many of their compounds, so one that has been made can seem unstable, most of all where that element is among its competing phases. In our tests, the formation energies of CoSb, Co₂P, Zr₂Co, HfCo₂, FeGe, FeSi and Cr₃Si lay about 0.1 to 0.2 eV per atom above measured ones, but those of Pt's alloys with Cr or Fe (CrPt₃, FePt, FePt₃ and Fe₃Pt) lay about as far below.", "The calculation leaves out spin–orbit coupling, which is strong on Ru, and can change or remove the moments, and with them the order and any gap.", "r²SCAN can give a metal moments that are too large, or that the real one lacks, and can choose the wrong order."], "structure": {"cell": {"a": 4.54, "b": 4.188, "c": 4.513, "beta": 119.61}, "sites": [["Cr", "2e", 0.176, 0.25, 0.1748], ["Co", "2e", 0.4978, 0.25, 0.8428], ["Ru", "2e", 0.8182, 0.25, 0.4953]], "relaxed_in": "r²SCAN", "before_relaxation": {"source": "a calculated one from the Alexandria database", "space_group": "P2_1/m", "cell": {"a": 4.462, "b": 4.09, "c": 4.532, "beta": 119.48}, "sites": [["Cr", "2e", 0.162, 0.25, 0.1632], ["Co", "2e", 0.5036, 0.25, 0.849], ["Ru", "2e", 0.8155, 0.25, 0.498]]}}, "values": {"formation_energy_eV_per_atom": 0.181, "energy_above_hull_meV_per_atom": 181, "cohesive_energy_eV_per_atom": 4.66, "band_gap_eV": 0.0, "states_at_fermi_level_per_eV_per_atom": 0.8, "unenhanced_sommerfeld_coefficient_mJ_per_K2_per_mol_of_atoms": 1.88, "density_g_per_cm3": 9.43, "volume_Å3_per_atom": 12.44, "magnetic_order": "ferrimagnetic", "kind_of_order_is_decided_in_this_method": true, "net_moment_μB_per_formula_unit": 0.23, "dimensions_of_bonding": 3, "is_polar": false, "nearest_neighbours_Å": {"Co–Co": 2.52, "Cr–Ru": 2.54}, "neighbours": {"Cr": "5 Ru at 2.54 to 2.67 Å, 5 Co at 2.56 to 2.68 Å and 2 Cr at 2.63 Å [anticuboctahedron]", "Co": "2 Co at 2.52 Å, 5 Cr at 2.56 to 2.68 Å and 5 Ru at 2.56 to 2.68 Å [anticuboctahedron]", "Ru": "5 Cr at 2.54 to 2.67 Å, 5 Co at 2.56 to 2.68 Å and 2 Ru at 2.65 Å [anticuboctahedron]"}, "lowest_mixture_of_other_formulas": [{"formula": "Co", "share_of_atoms": 0.333}, {"formula": "Cr", "share_of_atoms": 0.333}, {"formula": "Ru", "share_of_atoms": 0.333}], "energy_above_that_mixture_meV_per_atom": 181}, "notes_on_the_results": {"notes": ["The formation energy is relative to antiferromagnetic bcc Cr, ferromagnetic fcc Co (lower in r²SCAN than its usual form) and hcp Ru."]}, "run_times": {"relaxation_and_ground_state": ["The learned potential PET-OMat, first guess at the structure, which DFT may not use (6 atoms): 7 s on 4 vCPUs (AMD EPYC).", "r²SCAN single point (6 atoms, 120 k-points, spin-polarised): 2.0 min on 4 vCPUs (AMD EPYC).", "r²SCAN relaxation, 3 runs (spin-polarised): from 24 s (6 atoms, 630 k-points, 7 steps) to 38 s (12 atoms, 256 k-points, 8 steps) on 16 vCPUs (AMD EPYC), summing to 1.7 min.", "r²SCAN single point, 11 runs (6 atoms, light settings): from 11 s (640 k-points) to 75 s (640 k-points, spin-polarised) on 4 vCPUs, summing to 5.4 min.", "r²SCAN single point, 23 runs (spin-polarised): from 10 s (12 atoms, 300 k-points, light settings) to 27 s (12 atoms, 320 k-points, light settings) on 16 vCPUs, summing to 6.2 min.", "r²SCAN single point with band energies, 2 runs (6 atoms, 1,152 k-points, bands at 378 k-points, spin-polarised): 23 to 39 s each on 16 vCPUs (AMD EPYC).", "Together these used 2.9 vCPU-hours."]}}